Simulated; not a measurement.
{"formula": "TlBaIO6", "space_group": "P-31c", "property": "spin–orbit splittings at the band edges", "method": {"name": "r²SCAN with spin–orbit coupling", "program": "dft", "known_error": "In our tests on 11 semiconductors with no atom heavier than tellurium, r²SCAN's split-off energies were typically 5% under the measured ones (in Carrier and Wei, arXiv:cond-mat/0403409), while its gaps are usually too narrow, and its spin splittings have had only one test against measurement (Sakano et al., arXiv:1205.3005)."}, "notes": ["The bands, and so the gap, were made self-consistent with spin–orbit coupling, with no atom moved.", "The crystal has an inversion, which with time reversal keeps every level twofold, so no band's spins are split.", "The remaining notes are on the crystal's structure and ground state.", "The gap in r²SCAN is typically 20 to 30% too narrow, by our tests."], "structure": {"cell": {"a": 5.583, "c": 11.167}, "sites": [["Tl", "2c", "1/3", "2/3", 0.25], ["Ba", "2b", 0, 0, 0], ["I", "2d", "2/3", "1/3", 0.25], ["O", "12i", 0.049, 0.4005, 0.6513]], "relaxed_in": "r²SCAN", "starting_structure": "a guess, made by putting other elements into another crystal's structure, and relaxing or resizing it with learned potentials"}, "values": {"r²SCAN_gap_without_the_coupling_eV": 2.22, "r²SCAN_gap_with_the_coupling_eV": 2.23, "valence_top_at": "H", "conduction_bottom_at": "Γ", "valence_spin_splitting_meV": 0, "valence_spin_splitting_coefficient_α_eV_Å": 0, "conduction_spin_splitting_meV": 0, "conduction_spin_splitting_coefficient_α_eV_Å": 0}, "ground_state": {"method": "r²SCAN", "program": "dft", "energy_above_hull_meV_per_atom": 0, "magnetic_order": "none"}, "notes_on_the_results": {"notes": ["Without the coupling, neither edge is a threefold level that lies clear of the other bands, so no split-off energy is given."]}, "run_times": {"this_property": ["r²SCAN+SOC single point with band energies (18 atoms, 32 k-points, with a search for the band edges over many further k-points): 15 s on 16 vCPUs (Intel Xeon)."]}}